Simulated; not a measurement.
{"fragment": "Ta(N(CH3)2)2N", "formula": "TaC4H12N3", "face": "ε-TaN(10-11)", "about": "Part of a network of reactions for the thermal atomic layer deposition of TaN on itself. The slab was cut from the crystal at rev-vdW-DF2's lattice (a = 5.210, c = 2.913 Å), and is 9.2 Å thick, with its lowest 58% of atoms held and N outermost. In rev-vdW-DF2 it had the lowest surface energy of 12 endings with the film's own formula, of 4 low-index faces that aren't polar, each in its smallest cell. In rev-vdW-DF2's tests of this slab with Cl, CO and an adatom, a finer k-mesh than the energies' moved an energy of adsorption by up to 0.02 eV (0.7%), a wider cell (where the site was the same) by 0.006 eV (0.3%), and more held layers by 0.03 eV (1.1%), where the percentages are of those energies' mean size. Vibrations are taken on a rigid slab, so by the reduced mass the stretch of a bond to one of its N, other than H's, can be a quarter or more too low. The film is taken to be this form of the crystal, though it may grow in another, or be amorphous.", "method": "Plane-wave PAW DFT. rev-vdW-DF2 made the structures and vibrations, from starts that learned potentials proposed, and r²SCAN+rVV10, optB88-vdW and RPBE are single points on those structures. optB88-vdW is close kin to rev-vdW-DF2, so their agreement shows little, and RPBE has no dispersion, so it binds large fragments too weakly. A star marks what is adsorbed. Each fragment is alone in its cell on a clean face, where a film that grows is crowded and rough. Energies are electronic, with no zero-point energy unless they say so. The slab is Ta48N48, with its lowest 56 atoms held, in a cell of 1.12 nm² by 27.5 Å, with a dipole correction. Its k-mesh is 2×2 shifted for structures and 3×3 shifted for energies, which are extrapolated from a Gaussian smearing of 0.2 eV. Each energy had a search for lower electronic states. rev-vdW-DF2's also tested for a magnet, and the other methods have spin only where it found one. Free molecules and solids were relaxed in rev-vdW-DF2 too, in cells and meshes of their own, and each method has one cutoff for them and the slab. Atoms count as bonded within 1.22 times the sum of their covalent radii plus 0.1 Å, and hollows of different stacking aren't told apart. Wavenumbers are with the slab held still, so by the reduced mass the stretch of a bond to one of its atoms is too low, by up to about half where that atom is much the lighter.", "search": "The learned potential PET-MAD relaxed 112 starts, which were made by docking it at random sites. It then tried 96 changes to the lowest. Another learned potential relaxed 144 more starts. DFT relaxed 5 of the proposed structures.", "known_errors": ["Against 9 binding energies of H, O and small molecules on Ru, Rh and Ir, derived from measurements, the mean absolute error was 0.33 eV (29% of the mean size) in rev-vdW-DF2, 0.49 (43%) in r²SCAN+rVV10, 0.33 (29%) in optB88-vdW and 0.29 (25%) in RPBE. In rev-vdW-DF2, all of them were too strong. RPBE's error is mostly that of NH₃ and two alkanes, which it binds too weakly or not at all. In rev-vdW-DF2, 7 differences between them of over 0.2 eV (0.61 on average) were 25% off, and 100% had the right sign. So rev-vdW-DF2 missed our pass mark (0.2 eV and 25%, with differences under 50% off and 85% right in sign). Trends between faces are barely tested. No measured case had a halogen, a precursor or a large ligand, or was on Mo or a compound.", "In all 26 whole reactions that were checked against tabulated enthalpies (of metal halides, carbonyls and RuO₄), all four methods put the way from the gaseous precursor to the film too far uphill, by a mean 1.6 to 1.9 eV a molecule (47% to 57% of the mean size). Their spread doesn't show this error, and how it's shared among the steps is unknown.", "A random 75 early fragments were searched again, about three times as hard and from another seed. In rev-vdW-DF2 that found a state over 0.1 eV lower (3% of a mean formation energy) in 6 of them, by at most 0.8 eV. The larger ones among them had had about 50 to 65 starts on PET-MAD, where later ones have 112."], "first_starts_that_became_something_else_on_PET-MAD": {"Ta(N(CH3)2)N* + N(CH3)2*": 6}, "formation_energy_eV": {"reaction": "Ta(solid) + 4 CH4(g) + 3 NH3(g) → Ta(N(CH3)2)2N* + 6.5 H2(g)", "rev-vdW-DF2": -0.82, "r²SCAN+rVV10": -0.68, "optB88-vdW": -1.26, "RPBE": 1.73, "range": "2.99 eV, 266% of their mean size (0.58 eV without RPBE)", "signs": "differ, but only by RPBE's"}, "in_rev-vdW-DF2": {"bonded": "Ta to 1 N and 4 Ta; N to 1 Ta; N to 2 Ta", "bonds_to_the_slab_Å": {"Ta1–N(s)": [2.26], "Ta1–Ta(s)": [2.75, 3.04, 3.18, 3.28], "N6–Ta(s)": [2.22], "N20–Ta(s)": [2.06, 2.31]}, "own_bonds_Å": {"Ta1–N6": 2.2, "C2–N6": 1.48, "N6–C7": 1.49, "Ta1–N15": 2.0, "C11–N15": 1.46, "N15–C16": 1.45, "Ta1–N20": 1.9}, "bader_charge_e": -0.73, "bader_charges_e": {"Ta1": 1.79, "C2": 0.3, "N6": -1.2, "C7": 0.28, "C11": 0.32, "N15": -1.15, "C16": 0.33, "N20": -1.46}, "work_function_eV": {"clean": 4.28, "with_it": 3.61}, "d_band_centre_of_the_bonded_atoms_when_clean_eV": 0.9, "largest_move_of_a_slab_atom_Å": 0.24, "wavenumbers_cm-1": "62 68 74 91 98 117 147 157 172 197 203 224 234 253 273 287 296 307 331 420 486 511 531 729 892 942 1013 1038 1058 1075 1089 1113 1126 1128 1197 1236 1379 1385 1409 1413 1415 1421 1428 1430 1435 1439 1444 1453 2831 2883 2884 2899 2905 2931 2940 2957 2979 3002 3010 3022", "poses_and_their_eV_above_it_on_the_structures_mesh": [["Ta to 1 N and 4 Ta; N to 1 Ta; N to 2 Ta", 0.0], ["Ta to 2 N and 4 Ta; N to 1 Ta; N to 2 Ta", 0.26], ["Ta to 1 N and 2 Ta; N to 1 Ta; N to 2 Ta", 0.62]], "structure_Å": "Ta1 0.00 0.00 1.30; C2 -2.20 -2.01 2.26; H3 -2.89 -1.39 1.67; H4 -2.61 -3.04 2.27; H5 -2.18 -1.62 3.29; N6 -0.84 -2.00 1.68; C7 0.03 -2.80 2.58; H8 0.04 -2.36 3.59; H9 1.06 -2.83 2.20; H10 -0.34 -3.83 2.65; C11 1.23 1.91 3.27; H12 1.46 1.75 4.34; H13 0.19 2.25 3.20; H14 1.88 2.72 2.89; N15 1.44 0.68 2.51; C16 2.81 0.22 2.61; H17 2.96 -0.69 2.01; H18 3.07 -0.02 3.66; H19 3.52 1.00 2.27; N20 -1.34 1.28 0.89; Ta(s) 0.87 0.12 -1.31; Ta(s) -2.56 0.19 -0.75; Ta(s) -0.48 -2.43 -0.46; Ta(s) -0.51 2.61 -0.44; N(s) 1.28 -1.42 0.09"}, "run_times": ["a search for a fragment's poses with the learned potential PET-MAD (116 atoms): 1,032 s on 16 vCPUs (AMD EPYC).", "relaxations with a learned potential, and not DFT (116 atoms): 17 s on one shared H100.", "rev-vdW-DF2 relaxation of a slab, 6 runs (96 to 116 atoms): 72 to 582 s each on 16 vCPUs (AMD EPYC, Intel Xeon).", "rev-vdW-DF2 single point on a slab, with a search for lower electronic states, 3 runs (96 to 116 atoms): 88 to 1,191 s each on 16 vCPUs (AMD EPYC, Intel Xeon).", "r²SCAN+rVV10 single point on a slab, with a search for lower electronic states, 2 runs (96 to 116 atoms): 280 to 485 s each on 16 vCPUs (AMD EPYC).", "optB88-vdW single point on a slab, with a search for lower electronic states, 2 runs (96 to 116 atoms): 127 to 140 s each on 16 vCPUs (AMD EPYC, Intel Xeon).", "RPBE single point on a slab, with a search for lower electronic states, 2 runs (96 to 116 atoms): 103 to 365 s each on 16 vCPUs (Intel Xeon).", "rev-vdW-DF2 force constants of an adsorbate by finite differences in the DFT code, 4 runs (116 atoms): 770 to 3,776 s each on 16 vCPUs (AMD EPYC, Intel Xeon)."]}